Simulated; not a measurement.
{"formula": "Sr6Mg2In", "space_group": "Fmmm", "property": "plasma frequency and Fermi velocity", "method": {"name": "r²SCAN", "program": "The DFT code and BoltzTraP2 26.3.1", "known_error": "In our tests on 28 metals, its plasma frequencies missed the measured ones by 13% in the median and were mostly too high, most of all in the magnets Fe and FeSn, at 1.7 and 2.6 times the measured."}, "notes": ["BoltzTraP2 interpolated the bands from 1781 irreducible k-points. The sums over the Fermi surface are at 300 K, without spin–orbit coupling. The plasma frequency is Drude's, unscreened. All electrons are taken to have one mean free path λ, which isn't calculated. Correlations that make electrons heavier are left out.", "These are the figures of the magnetic order that is given, and can change much with that order."], "caution": "The crystal's structure or ground state is in some doubt; see the notes after the results.", "values": {"plasma_frequency_eV": 2.94, "rms_fermi_velocity_1e5_m_per_s": 3.99, "resistivity_times_mean_free_path_1e-16_ohm_m2": 25.0, "lowest_plasma_frequency_eV": 2.65, "highest_plasma_frequency_eV": 3.12, "resistivity_times_mean_free_path_along_best_axis_1e-16_ohm_m2": 22.6, "resistivity_times_mean_free_path_along_worst_axis_1e-16_ohm_m2": 29.2, "spin_polarisation_of_current_percent": 15}, "structure": {"cell": {"a": 5.881, "b": 14.677, "c": 17.658}, "sites": [["Sr", "8h", 0, 0.3659, 0], ["Sr", "16m", 0, 0.1407, 0.1621], ["Mg", "8i", 0, 0, 0.3271], ["In", "4a", 0, 0, 0]], "relaxed_in": "r²SCAN", "starting_structure": "a calculated one from the Alexandria database"}, "ground_state": {"method": "r²SCAN", "program": "dft", "energy_above_hull_meV_per_atom": 36, "magnetic_order": "ferromagnetic", "kind_of_order_is_decided_in_this_method": false}, "notes_on_the_results": {"notes": ["The plasma frequency is 3.12 eV along a, 3.03 along b and 2.65 along c, with a root mean square of 2.94.", "The resistivity times λ is 22.6 × 10⁻¹⁶ Ω m² along a, 24.1 along b and 29.2 along c, with a harmonic mean of 25.0.", "The mean plasma frequency is 2.23 eV for the majority spin and 1.92 eV for the minority spin, which add in squares. In these sums the two spins have 0.44 and 0.44 states per eV and atom, with root-mean-square velocities of 4.25 and 3.70 × 10⁵ m/s. With one relaxation time, the current's spin polarisation is 15%, in favour of the majority spin.", "The remaining notes are on the crystal's structure and ground state.", "DFT often gives a metal weak moments that the real one lacks, so this one's may not be real."]}, "run_times": {"this_property": ["r²SCAN single point with band energies, 10 runs (9 atoms, 324 k-points, spin-polarised): from 33 s (bands at 44 k-points) to 91 s (bands at 320 k-points) on 16 vCPUs (AMD EPYC), summing to 10 min.", "BoltzTraP2, band interpolation and Boltzmann transport, 5 runs (9 atoms, 16 bands): from 5 s (44 irreducible k-points) to 25 s (1,781 irreducible k-points) on 4 vCPUs (AMD EPYC), summing to 53 s.", "Together these used 2.7 vCPU-hours."]}}